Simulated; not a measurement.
{"formula": "Zr2WSi2", "space_group": "P4/mbm", "property": "plasma frequency and Fermi velocity", "method": {"name": "r²SCAN", "program": "The DFT code and BoltzTraP2 26.3.1", "known_error": "In our tests on 28 metals, its plasma frequencies missed the measured ones by 13% in the median and were mostly too high, most of all in the magnets Fe and FeSn, at 1.7 and 2.6 times the measured."}, "notes": ["BoltzTraP2 interpolated the bands from 768 irreducible k-points. The sums over the Fermi surface are at 300 K, without spin–orbit coupling. The plasma frequency is Drude's, unscreened. All electrons are taken to have one mean free path λ, which isn't calculated. Correlations that make electrons heavier are left out."], "structure": {"cell": {"a": 6.699, "c": 3.794}, "sites": [["Zr", "4g", 0.1748, 0.6748, 0], ["W", "2b", 0, 0, 0.5], ["Si", "4h", 0.372, 0.872, 0.5]], "relaxed_in": "r²SCAN", "starting_structure": "a calculated one from the Alexandria database"}, "values": {"plasma_frequency_eV": 2.48, "rms_fermi_velocity_1e5_m_per_s": 3.84, "resistivity_times_mean_free_path_1e-16_ohm_m2": 32.9, "lowest_plasma_frequency_eV": 2.39, "highest_plasma_frequency_eV": 2.52, "resistivity_times_mean_free_path_along_best_axis_1e-16_ohm_m2": 31.7, "resistivity_times_mean_free_path_along_worst_axis_1e-16_ohm_m2": 33.5}, "ground_state": {"method": "r²SCAN", "program": "dft", "energy_above_hull_meV_per_atom": 27, "magnetic_order": "none"}, "notes_on_the_results": {"notes": ["The plasma frequency is 2.52 eV in the ab plane and 2.39 along c, with a root mean square of 2.48. On their own k-mesh, these sums have 0.27 states per eV and atom at the Fermi level.", "The resistivity times λ is 33.5 × 10⁻¹⁶ Ω m² in the ab plane and 31.7 along c, with a harmonic mean of 32.9."]}, "run_times": {"this_property": ["r²SCAN single point with band energies (10 atoms, 252 k-points, bands at 54 k-points): 18 s on 4 vCPUs (AMD EPYC).", "r²SCAN single point with band energies, 6 runs (10 atoms, 252 k-points): from 7 s (bands at 130 k-points) to 14 s (bands at 768 k-points) on 16 vCPUs (AMD EPYC), summing to 65 s.", "BoltzTraP2, band interpolation and Boltzmann transport, 4 runs (10 atoms, 7 bands): from 3 s (130 irreducible k-points) to 7 s (768 irreducible k-points) on 4 vCPUs (Intel Xeon), summing to 17 s.", "Together these used 20 vCPU-minutes."]}}